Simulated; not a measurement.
{"formula": "TlCeSiS4", "space_group": "P-1", "property": "refractive index and optical absorption", "method": {"name": "r²SCAN+rVV10 by independent particles, moved to HSE06's gap, without excitons, local fields, phonons or spin–orbit coupling", "program": "dft", "known_error": "We have no test on magnets, and in our tests on 54 other crystals with direct gaps over 1.2 eV, it missed the refractive index measured below the gap by 3% on average."}, "notes": ["Spin–orbit coupling, which is left out, splits a partly filled f shell, and may change the gap and this spectrum markedly.", "The onsets share the error of HSE06's gap. We have no test on such magnets, and in our tests on 44 magnetic insulators of 3d metals HSE06 missed the measured gap by 0.7 eV on average.", "The remaining notes are on the crystal's structure and ground state.", "r²SCAN leaves the 4f electron of trivalent Ce at the Fermi level, which can make an insulator a metal. A partly filled 4f shell has several states in r²SCAN, and a calculation can end in one that is up to 0.1 eV per atom above the lowest.", "r²SCAN+rVV10 can choose the wrong magnetic order, or give one to a crystal that really has none."], "caution": "Some of these results are doubtful; see the notes after them.", "values": {"refractive_index_at_long_wavelengths": 2.19, "electronic_permittivity": 4.81, "refractive_index_at_589_nm": 2.25, "refractive_index_at_589_nm_by_polarisation": {"at 50° from a": 2.23, "at 28° from b": 2.25, "at 25° from c": 2.27}, "birefringence_at_long_wavelengths": 0.036, "birefringence_at_589_nm": 0.037, "abbe_number": 29, "onset_of_direct_absorption_at_1_per_μm_eV": 3.38, "onset_above_band_gap_eV": 0.06, "onset_of_direct_absorption_at_10_per_μm_eV": 5.6, "direct_absorption_at_589_nm_per_μm": 0, "efficiency_of_an_ideal_solar_cell_0.5_μm_thick_by_direct_absorption_percent": 0.6}, "structure": {"cell": {"a": 6.53, "b": 6.55, "c": 8.622, "alpha": 89.54, "beta": 72.02, "gamma": 87.76}, "sites": [["Tl", "2i", 0.2323, 0.2487, 0.0673], ["Ce", "2i", 0.2636, 0.2672, 0.5532], ["Si", "2i", 0.29, 0.7485, 0.3115], ["S", "2i", 0.0954, 0.7584, 0.1579], ["S", "2i", 0.105, 0.7365, 0.5636], ["S", "2i", 0.491, 0.5078, 0.7344], ["S", "2i", 0.4953, 0.999, 0.2787]], "relaxed_in": "r²SCAN+rVV10", "starting_structure": "a calculated one from the Alexandria database"}, "ground_state": {"method": "r²SCAN+rVV10", "program": "dft", "energy_above_hull_meV_per_atom": 0, "magnetic_order": "antiferromagnetic"}, "notes_on_the_results": {"notes": ["Every transition is moved up by 2.39 eV, which makes the least direct gap 3.38 eV, as in HSE06. The band gap in HSE06 is 3.32 eV, and without phonons nothing is absorbed between the two.", "The transition across r²SCAN+rVV10's least direct gap is forbidden or nearly so: its Kane energy 2|p|²/m is under 0.01 eV. The first transition at that point whose mean Kane energy is 1 eV or more lies 2.86 eV higher.", "Some polarisation reaches 1 per μm at 3.38 eV, but from 3.57 to 3.91 eV none does, and only at 4.89 eV do they all. The first polarisation lies at 32° from b and the last nearly perpendicular to the ab plane, 71° apart. In between, the strongest absorption falls back to 0.00 per μm, at 3.70 eV.", "Up to 10 eV, the mean ε₂, smoothed by 0.1 eV, has peaks of 0.18 at 4.1 eV and 11 at 7.6 eV.", "The shift exceeds the gap that it corrects, so the strength of the absorption near the edge is uncertain. Where that absorption is strong, the index is uncertain too, even at long wavelengths. In a magnet one shift for all transitions is crude, and those within an ion's own shell, which colour many such crystals, are missing. With Tl, spin–orbit coupling could lower the edge by anything from almost nothing to about 1.2 eV, and no value from this spectrum is corrected for that. If p, d or f levels of Tl form a band edge, spin–orbit coupling mixes them, which can brighten a weak or forbidden transition, though not one that parity forbids, and can shrink the spread between polarisations. r²SCAN+rVV10 misplaces the f levels of Ce, so the transitions from or to them are unreliable.", "A weaker band lies below the main absorption, and the onset at 1 per μm may be either's.", "The remaining notes are on the crystal's structure and ground state.", "The crystal's relaxation began in space group P2_1/m with 14 atoms in the primitive cell, and didn't keep that symmetry.", "Beside the open 4f shell of trivalent Ce, the gap in r²SCAN+rVV10 usually opens at the 4f levels, and one of this size was typically a third of HSE06's in our tests."]}, "run_times": {"this_property": ["HSE06 single point with band energies (28 atoms, 12 k-points, bands at 8 k-points, spin-polarised): 51 min on 32 vCPUs (Intel Xeon).", "r²SCAN+rVV10 single point with independent-particle optics, with its SCF unconverged, 2 runs (28 atoms, 60 k-points, spin-polarised): 7.0 min (1 k-point for the optics, 90 empty bands) and 23 min (175 empty bands) on 16 vCPUs.", "r²SCAN+rVV10 single point with independent-particle optics, 2 runs (28 atoms, 60 k-points, spin-polarised): 11 min (1 k-point for the optics, 90 empty bands) and 30 min (175 empty bands, k·p interpolation between the k-points) on 32 vCPUs.", "Together these used 57 vCPU-hours."]}}